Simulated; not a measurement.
{"formula": "YCu2", "space_group": "Imma", "property": "the elastic constants, and the bulk, shear and Young's moduli, in HSE06", "method": {"name": "small strains in HSE06, starting from the crystal as relaxed in HSE06", "program": "dft", "run_in": "HSE06", "as_run": ["The DFT code strained the relaxed crystal in HSE06. Its stresses are corrected for a coarse k-mesh by runs of r²SCAN. r²SCAN has next to no gap there, so that correction is rough."], "in_general": "The crystal is relaxed in HSE06, with D3 dispersion if its ground state is in HSE06+D3 or has layers, chains or molecules, and strained slightly along each independent direction, in its magnetic order. Each cell's atoms are relaxed on a coarse k-mesh, and r²SCAN's change of stress on a fine one corrects for that, except in magnetic, correlated or nearly gapless insulators. The moduli are Hill's means at 0 K. The DFT code relaxes the crystal and each strained cell's atoms, and gives the stresses. Our own scripts combine them and fit the constants."}, "caution": "Some of these results are doubtful; see the notes after them.", "structure": {"cell": {"a": 4.464, "b": 6.82, "c": 7.17}, "sites": [["Y", "4e", 0, 0.25, 0.0446], ["Cu", "8h", 0, 0.0539, 0.6661]], "relaxed_in": "HSE06", "starting_structure": "a measured one from the Crystallography Open Database"}, "values": {"bulk_modulus_in_HSE06_in_GPa": 77, "shear_modulus_in_HSE06_in_GPa": 17, "Young's_modulus_in_HSE06_in_GPa": 47}, "notes_on_the_results": {"notes": ["The DFT code strained the relaxed crystal in HSE06. Its stresses are corrected for a coarse k-mesh by runs of r²SCAN. r²SCAN has next to no gap there, so that correction is rough.", "Elastic constants in GPa (atoms relaxed under strains of about 2%, x along a and y in the plane of a and b): C₁₁ = 122, C₁₂ = 49.8, C₁₃ = 75.4, C₂₂ = 106, C₂₃ = 53.5, C₃₃ = 117, C₄₄ = 17.2, C₅₅ = 25.2, C₆₆ = 4.6.", "A polycrystal, by Hill's mean: bulk modulus 77.2 GPa, shear modulus 16.6 GPa, Young's modulus 46.6 GPa, Poisson's ratio 0.40. The crystal is so anisotropic that the mean is only a rough guide, since Reuss's and Voigt's bounds put the shear modulus between 12.8 and 20.5 GPa.", "With 192 k-points on the coarse mesh in place of 144, the bulk and shear moduli are 77.3 and 17.2 GPa, and single strains' stiffnesses move by up to 23%.", "Held at the hybrid's lattice and not its own, and with its atoms relaxed, r²SCAN gives a bulk modulus of 76.8 GPa and a shear modulus of 19.5 GPa."], "on_the_method": {"caveats": ["With 192 k-points on the coarse mesh in place of 144, the bulk and shear moduli are 77.3 and 17.2 GPa, and single strains' stiffnesses move by up to 23%."]}}, "run_times": {"this_calculation": ["r²SCAN relaxation in a fixed cell for the elastic constants, 7 runs (6 atoms, 15×15×15 k-mesh): from 70 s to 4.8 min (both of those: 4 steps) on 16 vCPUs, summing to 20 min.", "HSE06 relaxation in a fixed cell for the elastic constants, 6 runs (6 atoms, 144 k-points): from 1.7 min (4 steps) to 3.8 min (6 steps) on 16 vCPUs, summing to 16 min.", "r²SCAN single point for the elastic constants, 12 runs (6 atoms): from 7 s (144 k-points) to 9 s (192 k-points) on 4 vCPUs (AMD EPYC), summing to 96 s.", "r²SCAN single point for the elastic constants, 6 runs (6 atoms, 15×15×15 k-mesh): 17 to 49 s each on 16 vCPUs, summing to 2.7 min.", "HSE06 single point for the elastic constants, 6 runs (6 atoms, 192 k-points): 48 s to 3.8 min each on 16 vCPUs, summing to 11 min.", "Together these used 13 vCPU-hours."]}}